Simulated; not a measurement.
{"formula": "Fe3NiAs8", "space_group": "P2/m", "property": "electric field gradients and quadrupole couplings", "method": {"name": "r²SCAN", "program": "our DFT code", "known_error": "In our tests on 74 crystals, none a known magnet or with a U, 83 quadrupole couplings lay typically 10% from the measured ones, but small ones can be far off, and in four salts with nearly degenerate d orbitals Fe's Mössbauer splittings were mostly 1.6 to 3 times too large."}, "notes": ["The gradients are for atoms at rest. Vzz is the tensor's principal value of largest size. A coupling is the size of eQVzz/h, for the isotope's tabulated quadrupole moment Q (Stone, IAEA, INDC(NDS)-0833, 2021). A site's number counts its element's sites in the structure's order.", "The gradient at Ni is less sure than the known error says. In our repeats of gradients over 0.3 × 10²¹ V/m² that passed our other checks, our DFT code's and VASP's sizes differed by over a quarter at 17 of 48 sites of Ni and 12 of 44 of Ir, against 4% of all others.", "The gradients are those of the magnetic state, whose order, uneven filling of the orbitals or slight distortion can give a site a gradient or an asymmetry that the structure's symmetry forbids. Where it makes a site's atoms differ, the largest is given. An NQR line leaves out the hyperfine field of that order, which would split it.", "The remaining notes are on the crystal's structure and ground state.", "r²SCAN puts the magnetic metals Cr, Fe and Co too low in energy beside many of their compounds, so one that has been made can seem unstable, most of all where that element is among its competing phases.", "r²SCAN can give a metal moments that are too large, or that the real one lacks, and can choose the wrong order."], "caution": "Some of these results are doubtful; see the notes after them.", "values": {"sites": {"Fe1": {"Vzz_1e21_V_per_m2": 8.48, "asymmetry": 0.51}, "Fe2": {"Vzz_1e21_V_per_m2": 6.3, "asymmetry": 0.85}, "Ni": {"Vzz_1e21_V_per_m2": -2.36, "asymmetry": 0.62, "isotope": "61Ni", "quadrupole_coupling_size_MHz": 9.26, "highest_NQR_line_MHz": 4.91}, "As1": {"Vzz_1e21_V_per_m2": -12.6, "asymmetry": 0.06, "Vzz_axis": "at 41° to its shortest bond (to Fe)", "isotope": "75As", "quadrupole_coupling_size_MHz": 94.5, "highest_NQR_line_MHz": 47.3}, "As2": {"Vzz_1e21_V_per_m2": -17.3, "asymmetry": 0.02, "Vzz_axis": "at 44° to its shortest bond (to Fe)", "isotope": "75As", "quadrupole_coupling_size_MHz": 130, "highest_NQR_line_MHz": 65.2}, "As3": {"Vzz_1e21_V_per_m2": -16.3, "asymmetry": 0.21, "Vzz_axis": "at 16° to its shortest bond (to Fe)", "isotope": "75As", "quadrupole_coupling_size_MHz": 123, "highest_NQR_line_MHz": 61.8}, "As4": {"Vzz_1e21_V_per_m2": -17.9, "asymmetry": 0.48, "Vzz_axis": "towards a neighbouring Fe", "isotope": "75As", "quadrupole_coupling_size_MHz": 135, "highest_NQR_line_MHz": 69.8}}}, "structure": {"cell": {"a": 5.187, "b": 3.019, "c": 11.913, "beta": 90.11}, "sites": [["Fe", "1a", 0, 0, 0], ["Fe", "2n", 0.4986, 0.5, 0.7479], ["Ni", "1c", 0, 0, 0.5], ["As", "2m", 0.1835, 0, 0.3148], ["As", "2m", 0.1866, 0, 0.8168], ["As", "2n", 0.3198, 0.5, 0.0691], ["As", "2n", 0.3214, 0.5, 0.5691]], "relaxed_in": "r²SCAN", "starting_structure": "a calculated one from the Materials Project"}, "ground_state": {"method": "r²SCAN", "program": "our DFT code", "energy_above_hull_meV_per_atom": 3, "magnetic_order": "ferrimagnetic", "kind_of_order_is_decided_in_this_method": false}, "notes_on_the_results": {"notes": ["By Löwdin's projections, As2's p orbital along the axis of Vzz holds 1.31 electrons, and the two across it 1.07 each on average; As3's p orbital along the axis of Vzz holds 1.30 electrons, and the two across it 1.07 each on average; As4's p orbital along the axis of Vzz holds 1.30 electrons, and the two across it 1.07 each on average. These counts move charge from anions to cations, so they compare only between sites with like neighbours, and to about 0.03 electron. In our tests such counts followed large changes of a gradient, but not always those of about 10%.", "At Fe1, Fe2 and Ni, a coarser mesh of k-points may change the gradient by up to a quarter, or by 0.04 × 10²¹ V/m² where it is small.", "Where the asymmetry is near 1, Vzz's sign and axis say little.", "The remaining notes are on the crystal's structure and ground state.", "The magnetic order is undecided, since the lowest states are too close to rank with confidence."]}, "run_times": {"this_property": ["Our DFT code, r²SCAN single point with electric field gradients, 2 runs (12 atoms, spin-polarised): 80 s (462 k-points) and 2.9 min (1,008 k-points) on 16 vCPUs (AMD EPYC).", "Our DFT code, r²SCAN single point (12 atoms, 640 k-points, spin-polarised): 2.2 min on 16 vCPUs (AMD EPYC).", "Together these used 1.7 vCPU-hours."]}}